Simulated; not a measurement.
{"title": "Infrared bands of the groups that end amorphous Al₂O₃ with 7.2 F per nm²", "sort": "a face's ending", "surface": "amorphous Al₂O₃ with 7.2 F per nm²", "series": [{"series": "faces that are ended with F", "what_changes": "the surface", "here": "amorphous Al₂O₃ with 7.2 F per nm²"}], "method": {"structures": "The slab was cut from a glass that the learned potential PET-MAD-S 1.6 quenched from the melt, and that r²SCAN+rVV10 relaxed to zero stress. Its lower part is held, and carries three split water molecules. That potential placed the water, and annealed the slab, and r²SCAN+rVV10 then chose among several forms. The top's F atoms took the places of the hydroxyls from four split water molecules. This is one patch of 1.1 nm² of one glass, whose sites differ from each other and from other patches'. r²SCAN+rVV10 in our DFT code relaxed the slab. The periodic cell is 10.36 by 10.70 Å at 90°, with about 10 Å of vacuum along z. For this record each method relaxed all but the 52 held atoms again, in that same cell, by our quasi-Newton optimiser on VASP's forces, to 0.015 eV/Å unless a doubt says otherwise.", "dft": "Plane-wave PAW DFT in VASP 6.6.1, with a cutoff of 520 eV, the Γ point alone, Gaussian smearing of 0.01 eV, a dipole correction, and no spin unless a note says so. A value is r²SCAN+rVV10's unless it names another method.", "vibrations": "Each method's force constants are from central differences of its forces, at ±0.03 Å, or ±0.015 Å for an H on C, N, O, F or another H. Only the atoms whose positions are listed move: the top's ending groups, and usually the atoms that hold them. The others are held in place, and atoms that a translation of the slab relates share their constants.", "bands": "A band gathers nearby modes with one assignment, and gives their summed intensity and their mean wavenumber, weighted by the intensities of r²SCAN+rVV10's modes. Another method's modes, and those with every moving H replaced by D, are matched by overlap, and left out where that is poor. Modes under 300 cm⁻¹ aren't given, nor the slab's own, nor most that are dark because like groups move out of phase. A band's coupling is the kinetic energy that the held neighbours would have as free masses, as a share of its own. It's stated from 4%, where the band is less sure, and the band is left out from 8%, or from 30% for a ligand's own motion. Some that are given still lie among the slab's own phonons, and would mix with them.", "assignments": "Our code makes the assignments, by each bond's share of the potential energy and the bends' kinetic energies. Shares are rough for bends, and for bonds in a ring or a bridge, so a name with a share under half is unsure too. “On” lists a group's bonded neighbours, and a dash says nothing of a bond's order. Symmetric and antisymmetric compare a bridge's bonds to like atoms, and otherwise the like bonds of the atom that is named first. A skeletal bend changes the directions of the named atom's bonds to heavy atoms. Its share is scaled down above 1100 cm⁻¹, where such motion is mostly recoil. A force constant is the Cartesian one between the bond's two atoms, along the bond, and not a valence one.", "intensities": "An intensity is the usual double-harmonic one, per mole of cells, for only the named directions of the field. The normal one is from the slope of the whole cell's dipole, so it includes the slab's screening, and is that for a field in the vacuum. The in-plane one sums both directions, from PBEsol's Born charges by perturbation theory, with no dipole correction. These are rough on so few k-points, and what their sum misses zero by is taken off the slab's own heavy atoms."}, "known_errors": ["Against 27 measured bands of groups on oxides and nitrides, mostly as powders or films, r²SCAN+rVV10's wavenumbers (with anharmonicity for stretches of H, and otherwise harmonic) are a median 1.5% off, or 27 cm⁻¹, with 11 too high. 25 are within 6%, and the worst is 9% off. Of 24 differences of 20 cm⁻¹ or more between like bands, 19 have the right sign, and their median error is 60%. 2 more measured bands couldn't be matched with a calculated one. 1 hadn't finished, and couldn't turn the verdict. That missed our marks, which were a median of 2.5%, nine in ten within 6%, four signs in five, and differences to 50%.", "Intensities weren't checked on surfaces. In 21 measured bands of 8 small gases, r²SCAN+rVV10's are a median 18% off, and lie between 0.7 and 1.6 times the measured ones, which are themselves unsure by 10 to 20%.", "On 10 structures, letting one more shell of atoms move moved the bands above 1200 cm⁻¹ by a median of under 0.1% (at most 0.9%), and moved or split the lower ones by a median 0.7% (at most 7.4%). The former's intensities of over 10 km/mol changed by a median of under 1% (at most 87%).", "On 10 structures, a cutoff of 800 eV with finer grids (or on a metal a finer k-mesh and semicore shells) moved the bands above 1200 cm⁻¹ by a median 0.4% (at most 0.9%), and moved or split the lower ones by a median 0.2% (at most 2.1%). The former's intensities of over 10 km/mol changed by a median 3% (at most 25%).", "Wavenumbers are unscaled, and are for this one structure at rest, with its periodic images moving in phase. Overtones, Fermi resonances, line widths, temperature, other conformers and sites, and coupling to groups that are held are all left out."], "on_this_surface": {"moving_atoms": "Al₉F₈", "modes_given": "4 of 51", "bands": [{"assignment": "Al–F stretch of F on Al", "at": "F103", "modes": 1, "harmonic_per_cm": {"r²SCAN+rVV10": 905, "rev-vdW-DF2": 874, "PBEsol": 881}, "normal_intensity_km_per_mol": {"r²SCAN+rVV10": 23, "rev-vdW-DF2": 22, "PBEsol": 22}, "in_plane_intensity_km_per_mol": {"PBEsol": 130}, "bond_Å": {"r²SCAN+rVV10": 1.633, "rev-vdW-DF2": 1.646, "PBEsol": 1.641}, "force_constant_eV_per_Å2": 29.8}, {"assignment": "Al–F stretch of F on Al", "at": "F101 F102", "modes": 2, "harmonic_per_cm": {"r²SCAN+rVV10": 854, "rev-vdW-DF2": 822, "PBEsol": 832}, "range_per_cm": [842, 867], "normal_intensity_km_per_mol": {"r²SCAN+rVV10": 43, "rev-vdW-DF2": 40, "PBEsol": 40}, "in_plane_intensity_km_per_mol": {"PBEsol": 380}, "bond_Å": {"r²SCAN+rVV10": 1.658, "rev-vdW-DF2": 1.672, "PBEsol": 1.665}, "force_constant_eV_per_Å2": 25.5}, {"assignment": "antisymmetric Al–F stretch of F on two Al", "at": "F82", "coupling_percent": 8, "modes": 1, "harmonic_per_cm": {"r²SCAN+rVV10": 579, "rev-vdW-DF2": 556, "PBEsol": 561}, "normal_intensity_km_per_mol": {"r²SCAN+rVV10": 0.9, "rev-vdW-DF2": 1.6, "PBEsol": 1.6}, "in_plane_intensity_km_per_mol": {"PBEsol": 220}, "bond_Å": {"r²SCAN+rVV10": 1.781, "rev-vdW-DF2": 1.798, "PBEsol": 1.791}, "force_constant_eV_per_Å2": 10.0}], "strongest_left_out_for_their_coupling": ["antisymmetric Al–F stretch of F on two Al", "Al–F stretch of F on two Al", "symmetric Al–F stretch of F on two Al", "skeletal bend at Al on two F and three O"], "agreement": "rev-vdW-DF2's wavenumbers lie a mean 3.7% below r²SCAN+rVV10's, and it agrees on the order of 1 of 1 pair of bands 20 to 200 cm⁻¹ apart. PBEsol's wavenumbers lie a mean 2.8% below r²SCAN+rVV10's, and it agrees on the order of 1 of 1 pair of bands 20 to 200 cm⁻¹ apart.", "positions_Å": "Al54 9.57 4.26 12.44; Al63 10.82 1.20 12.50; Al68 3.63 2.33 12.80; F71 8.93 6.68 14.61; Al73 13.11 8.15 13.48; Al75 9.41 2.64 14.89; F79 10.82 3.01 12.64; F82 11.40 7.87 13.92; Al83 5.75 0.69 12.70; Al84 7.94 0.40 14.42; F85 4.28 1.04 13.81; Al88 9.97 6.97 13.12; Al89 7.68 5.64 13.87; F100 8.31 1.77 15.87; F101 8.41 -0.83 15.43; F102 10.89 3.00 15.55; F103 13.76 9.33 14.40"}, "run_times": ["r²SCAN+rVV10 relaxation in VASP, after a rough warm-up in PBEsol (103 atoms): 8,337 s on 32 vCPUs (AMD EPYC).", "r²SCAN+rVV10 force constants and dipole derivatives by finite differences in VASP, after a rough warm-up in PBEsol, 3 runs (103 atoms): 1,217 to 6,657 s each on 32 vCPUs (AMD EPYC, Intel Xeon).", "rev-vdW-DF2 relaxation in VASP, after a rough warm-up in PBEsol (103 atoms): 38,100 s on 16 vCPUs (AMD EPYC).", "rev-vdW-DF2 force constants and dipole derivatives by finite differences in VASP, after a rough warm-up in PBEsol, 3 runs (103 atoms): 986 to 6,069 s each on 16 vCPUs (AMD EPYC).", "PBEsol relaxation in VASP, after a rough warm-up in PBEsol (103 atoms): 1,632 s on 16 vCPUs (AMD EPYC).", "PBEsol force constants and dipole derivatives by finite differences in VASP, after a rough warm-up in PBEsol, 3 runs (103 atoms): 483 to 3,057 s each on 16 vCPUs (AMD EPYC, Intel Xeon).", "PBEsol Born charges by perturbation theory in VASP, after a rough warm-up in PBEsol (103 atoms): 918 s on 16 vCPUs (Intel Xeon)."]}